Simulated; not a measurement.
{"material": "amorphous AlScO₃ on 4H-SiC", "family": "amorphous insulators on GaN and silicon carbide", "design": {"channel": "4H-SiC", "host": "Al", "guest": "Sc", "share": 0.5, "nitrogen": 0}, "what": "one periodic stack of amorphous AlScO₃ and 4H-SiC(0001), with two interfaces", "formula": "Al21Sc21C120H24O75Si120", "method": "Quenched from the melt with the learned potential PET-MAD, and partly relaxed in r²SCAN with the channel's inner planes held. The barriers use this stack's line-up, HSE06 edges for the channel, and dielectric-dependent PBE0 edges for the vibrating glass. The channel is two mirrored halves, whose backs are capped with hydrogen and face each other across a gap.", "check_against_measurements": {"summary": "Barriers for holes were compared with 18 photoemission values from three groups, mostly of simple oxides on GaN. A change of insulator within one group's values was 0.63 eV off, against 1.03 eV for predicting no change, but among the metal oxides alone it was hardly better than predicting no change. Barriers for electrons failed the same check (1.6 eV off, no better than no change), and oxynitrides, the interface's own dipole and the other properties are unchecked.", "properties": {"barrier for holes": {"bar": "missed, with an error in a change of 0.63 eV, where 0.5 was allowed and predicting no change gives 1.03", "least_change_taken_as_resolved": "0.65 eV"}}, "failed": {"barrier for electrons": "an error in a change of 1.63 eV, against a bar of 0.50 and 1.60 for predicting no change"}}, "caveats": ["The hybrid's gaps of these glasses can miss those of real films by about 2 eV either way. Silica's is 9.9 eV against a measured 8.9 (Afanas'ev and Stesmans, 2000), and MgO's barriers on GaN are 2.3 eV for holes and 0.1 for electrons, against a measured 1.2 and 2.8 (Supardan and colleagues, 2019)."], "caution": "Some of these results are doubtful; see the notes after them.", "against_photoemission": "This very pair wasn't compared. In the check's Al₂O₃ on 4H-SiC, the insulator's conduction edge over the channel's valence edge is 0.82 eV below one group's measured value, and the barrier for holes is 0.71 eV above one group's measured value. In the check's Al₂Hf₂O₇ on 4H-SiC, the insulator's conduction edge over the channel's valence edge is 0.24 eV below one group's measured value, and the barrier for holes is 1.01 eV above one group's measured value. This design may miss by another amount.", "quench_ps": 13.8, "barriers_ev": {"electrons": 0.466, "holes": 2.931}, "r2scan_gap_at_one_k_point_ev": 2.556, "largest_force_left_ev_angstrom": 0.071, "structure_from_learned_potential": {"lattice_angstrom": [[9.228, 5.328, 0.0], [-9.228, 5.328, 0.0], [0.0, 0.0, 44.142]], "sites_fractional": [["Si", 0.0006, 0.5032, 0.6223], ["Si", 0.1649, 0.8377, 0.6206], ["Si", 0.9987, 0.0011, 0.6226], ["Si", 0.1672, 0.3375, 0.6185], ["Si", 0.3307, 0.6713, 0.6223], ["Si", 0.3332, 0.1746, 0.6195], ["Si", 0.4998, 0.5064, 0.6189], ["Si", 0.6657, 0.838, 0.622], ["Si", 0.4937, 0.0013, 0.6233], ["Si", 0.6641, 0.3366, 0.622], ["Si", 0.8303, 0.6734, 0.6219], ["Si", 0.8373, 0.1716, 0.6231], ["C", 0.1651, 0.6704, 0.607], ["C", 0.3325, 0.0052, 0.6069], ["C", 0.1635, 0.1672, 0.6065], ["C", 0.333, 0.5062, 0.606], ["C", 0.4985, 0.8378, 0.6081], ["C", 0.501, 0.3385, 0.6056], ["C", 0.6662, 0.6721, 0.6063], ["C", 0.834, 0.0037, 0.6077], ["C", 0.6651, 0.168, 0.6094], ["C", 0.8321, 0.5044, 0.6087], ["C", 0.998, 0.8358, 0.6071], ["C", 0.9996, 0.3371, 0.6063], ["Si", 0.1663, 0.6669, 0.5642], ["Si", 0.3336, 0.0008, 0.564], ["Si", 0.1653, 0.1659, 0.5637], ["Si", 0.3333, 0.5017, 0.5635], ["Si", 0.4998, 0.8344, 0.5646], ["Si", 0.5006, 0.3341, 0.5634], ["Si", 0.6669, 0.6678, 0.5637], ["Si", 0.8337, 0.0009, 0.5646], ["Si", 0.6662, 0.1664, 0.565], ["Si", 0.8331, 0.5009, 0.5647], ["Si", 0.9993, 0.8335, 0.5641], ["Si", 0.9995, 0.3338, 0.5639], ["C", 0.1667, 0.5, 0.5496], ["C", 0.3333, 0.8333, 0.5496], ["C", 0.1667, 1.0, 0.5496], ["C", 0.3333, 0.3333, 0.5496], ["C", 0.5, 0.6667, 0.5496], ["C", 0.5, 0.1667, 0.5496], ["C", 0.6667, 0.5, 0.5496], ["C", 0.8333, 0.8333, 0.5496], ["C", 0.6667, 1.0, 0.5496], ["C", 0.8333, 0.3333, 0.5496], ["C", 0.0, 0.6667, 0.5496], ["C", 0.0, 0.1667, 0.5496], ["Si", 0.1667, 0.5, 0.5067], ["Si", 0.3333, 0.8333, 0.5067], ["Si", 0.1667, 1.0, 0.5067], ["Si", 0.3333, 0.3333, 0.5067], ["Si", 0.5, 0.6667, 0.5067], ["Si", 0.5, 0.1667, 0.5067], ["Si", 0.6667, 0.5, 0.5067], ["Si", 0.8333, 0.8333, 0.5067], ["Si", 0.6667, 1.0, 0.5067], ["Si", 0.8333, 0.3333, 0.5067], ["Si", 0.0, 0.6667, 0.5067], ["Si", 0.0, 0.1667, 0.5067], ["C", 0.1667, 0.6667, 0.4924], ["C", 0.3333, 0.0, 0.4924], ["C", 0.1667, 0.1667, 0.4924], ["C", 0.3333, 0.5, 0.4924], ["C", 0.5, 0.8333, 0.4924], ["C", 0.5, 0.3333, 0.4924], ["C", 0.6667, 0.6667, 0.4924], ["C", 0.8333, 0.0, 0.4924], ["C", 0.6667, 0.1667, 0.4924], ["C", 0.8333, 0.5, 0.4924], ["C", 0.0, 0.8333, 0.4924], ["C", 0.0, 0.3333, 0.4924], ["Si", 0.1667, 0.6667, 0.4497], ["Si", 0.3333, 0.0, 0.4497], ["Si", 0.1667, 0.1667, 0.4497], ["Si", 0.3333, 0.5, 0.4497], ["Si", 0.5, 0.8333, 0.4497], ["Si", 0.5, 0.3333, 0.4497], ["Si", 0.6667, 0.6667, 0.4497], ["Si", 0.8333, 0.0, 0.4497], ["Si", 0.6667, 0.1667, 0.4497], ["Si", 0.8333, 0.5, 0.4497], ["Si", 0.0, 0.8333, 0.4497], ["Si", 0.0, 0.3333, 0.4497], ["C", 1.0, 0.5, 0.4356], ["C", 0.1667, 0.8333, 0.4356], ["C", 0.0, 0.0, 0.4356], ["C", 0.1667, 0.3333, 0.4356], ["C", 0.3333, 0.6667, 0.4356], ["C", 0.3333, 0.1667, 0.4356], ["C", 0.5, 0.5, 0.4356], ["C", 0.6667, 0.8333, 0.4356], ["C", 0.5, 1.0, 0.4356], ["C", 0.6667, 0.3333, 0.4356], ["C", 0.8333, 0.6667, 0.4356], ["C", 0.8333, 0.1667, 0.4356], ["Si", 1.0, 0.5, 0.3927], ["Si", 0.1667, 0.8333, 0.3927], ["Si", 0.0, 0.0, 0.3927], ["Si", 0.1667, 0.3333, 0.3927], ["Si", 0.3333, 0.6667, 0.3927], ["Si", 0.3333, 0.1667, 0.3927], ["Si", 0.5, 0.5, 0.3927], ["Si", 0.6667, 0.8333, 0.3927], ["Si", 0.5, 1.0, 0.3927], ["Si", 0.6667, 0.3333, 0.3927], ["Si", 0.8333, 0.6667, 0.3927], ["Si", 0.8333, 0.1667, 0.3927], ["C", 0.1667, 0.6667, 0.3784], ["C", 0.3333, 0.0, 0.3784], ["C", 0.1667, 0.1667, 0.3784], ["C", 0.3333, 0.5, 0.3784], ["C", 0.5, 0.8333, 0.3784], ["C", 0.5, 0.3333, 0.3784], ["C", 0.6667, 0.6667, 0.3784], ["C", 0.8333, 0.0, 0.3784], ["C", 0.6667, 0.1667, 0.3784], ["C", 0.8333, 0.5, 0.3784], ["C", 0.0, 0.8333, 0.3784], ["C", 0.0, 0.3333, 0.3784], ["H", 0.1667, 0.6667, 0.3541], ["H", 0.3333, 0.0, 0.3541], ["H", 0.1667, 0.1667, 0.3541], ["H", 0.3333, 0.5, 0.3541], ["H", 0.5, 0.8333, 0.3541], ["H", 0.5, 0.3333, 0.3541], ["H", 0.6667, 0.6667, 0.3541], ["H", 0.8333, 0.0, 0.3541], ["H", 0.6667, 0.1667, 0.3541], ["H", 0.8333, 0.5, 0.3541], ["H", 0.0, 0.8333, 0.3541], ["H", 0.0, 0.3333, 0.3541], ["Si", 0.0055, 0.5029, 0.0012], ["Si", 0.1671, 0.8291, 0.9985], ["Si", 0.9999, 0.9986, 0.9978], ["Si", 0.1704, 0.3334, 0.9997], ["Si", 0.3374, 0.6659, 0.0013], ["Si", 0.3352, 0.1643, 0.9991], ["Si", 0.5027, 0.5019, 0.0005], ["Si", 0.6726, 0.8355, 0.9988], ["Si", 0.5031, 0.9967, 0.9991], ["Si", 0.6673, 0.333, 0.0], ["Si", 0.8354, 0.6662, 0.9983], ["Si", 0.8348, 0.1651, 0.0001], ["C", 0.171, 0.6684, 0.015], ["C", 0.3345, 0.9967, 0.0127], ["C", 0.167, 0.1642, 0.0131], ["C", 0.3346, 0.499, 0.0149], ["C", 0.5048, 0.8325, 0.0141], ["C", 0.5011, 0.3326, 0.0142], ["C", 0.671, 0.6686, 0.0135], ["C", 0.8365, 0.0004, 0.0138], ["C", 0.6682, 0.166, 0.0138], ["C", 0.8352, 0.5004, 0.0136], ["C", 0.0022, 0.8332, 0.0126], ["C", 0.0017, 0.3325, 0.0138], ["Si", 0.1675, 0.6675, 0.0574], ["Si", 0.3333, 0.9992, 0.0563], ["Si", 0.1664, 0.1659, 0.0564], ["Si", 0.3333, 0.4996, 0.0573], ["Si", 0.5012, 0.8333, 0.0569], ["Si", 0.5, 0.333, 0.0569], ["Si", 0.6677, 0.6674, 0.0566], ["Si", 0.834, 1.0, 0.0568], ["Si", 0.6668, 0.1665, 0.0568], ["Si", 0.8333, 0.5003, 0.0568], ["Si", 0.0005, 0.8336, 0.0562], ["Si", 0.0002, 0.3329, 0.0569], ["C", 0.1667, 0.5, 0.0712], ["C", 0.3333, 0.8333, 0.0712], ["C", 0.1667, 1.0, 0.0712], ["C", 0.3333, 0.3333, 0.0712], ["C", 0.5, 0.6667, 0.0712], ["C", 0.5, 0.1667, 0.0712], ["C", 0.6667, 0.5, 0.0712], ["C", 0.8333, 0.8333, 0.0712], ["C", 0.6667, 1.0, 0.0712], ["C", 0.8333, 0.3333, 0.0712], ["C", 0.0, 0.6667, 0.0712], ["C", 0.0, 0.1667, 0.0712], ["Si", 0.1667, 0.5, 0.1141], ["Si", 0.3333, 0.8333, 0.1141], ["Si", 0.1667, 1.0, 0.1141], ["Si", 0.3333, 0.3333, 0.1141], ["Si", 0.5, 0.6667, 0.1141], ["Si", 0.5, 0.1667, 0.1141], ["Si", 0.6667, 0.5, 0.1141], ["Si", 0.8333, 0.8333, 0.1141], ["Si", 0.6667, 1.0, 0.1141], ["Si", 0.8333, 0.3333, 0.1141], ["Si", 0.0, 0.6667, 0.1141], ["Si", 0.0, 0.1667, 0.1141], ["C", 0.1667, 0.6667, 0.1284], ["C", 0.3333, 0.0, 0.1284], ["C", 0.1667, 0.1667, 0.1284], ["C", 0.3333, 0.5, 0.1284], ["C", 0.5, 0.8333, 0.1284], ["C", 0.5, 0.3333, 0.1284], ["C", 0.6667, 0.6667, 0.1284], ["C", 0.8333, 0.0, 0.1284], ["C", 0.6667, 0.1667, 0.1284], ["C", 0.8333, 0.5, 0.1284], ["C", 0.0, 0.8333, 0.1284], ["C", 0.0, 0.3333, 0.1284], ["Si", 0.1667, 0.6667, 0.1711], ["Si", 0.3333, 0.0, 0.1711], ["Si", 0.1667, 0.1667, 0.1711], ["Si", 0.3333, 0.5, 0.1711], ["Si", 0.5, 0.8333, 0.1711], ["Si", 0.5, 0.3333, 0.1711], ["Si", 0.6667, 0.6667, 0.1711], ["Si", 0.8333, 0.0, 0.1711], ["Si", 0.6667, 0.1667, 0.1711], ["Si", 0.8333, 0.5, 0.1711], ["Si", 0.0, 0.8333, 0.1711], ["Si", 0.0, 0.3333, 0.1711], ["C", 1.0, 0.5, 0.1853], ["C", 0.1667, 0.8333, 0.1853], ["C", 0.0, 0.0, 0.1853], ["C", 0.1667, 0.3333, 0.1853], ["C", 0.3333, 0.6667, 0.1853], ["C", 0.3333, 0.1667, 0.1853], ["C", 0.5, 0.5, 0.1853], ["C", 0.6667, 0.8333, 0.1853], ["C", 0.5, 1.0, 0.1853], ["C", 0.6667, 0.3333, 0.1853], ["C", 0.8333, 0.6667, 0.1853], ["C", 0.8333, 0.1667, 0.1853], ["Si", 1.0, 0.5, 0.2282], ["Si", 0.1667, 0.8333, 0.2282], ["Si", 0.0, 0.0, 0.2282], ["Si", 0.1667, 0.3333, 0.2282], ["Si", 0.3333, 0.6667, 0.2282], ["Si", 0.3333, 0.1667, 0.2282], ["Si", 0.5, 0.5, 0.2282], ["Si", 0.6667, 0.8333, 0.2282], ["Si", 0.5, 1.0, 0.2282], ["Si", 0.6667, 0.3333, 0.2282], ["Si", 0.8333, 0.6667, 0.2282], ["Si", 0.8333, 0.1667, 0.2282], ["C", 0.1667, 0.6667, 0.2424], ["C", 0.3333, 0.0, 0.2424], ["C", 0.1667, 0.1667, 0.2424], ["C", 0.3333, 0.5, 0.2424], ["C", 0.5, 0.8333, 0.2424], ["C", 0.5, 0.3333, 0.2424], ["C", 0.6667, 0.6667, 0.2424], ["C", 0.8333, 0.0, 0.2424], ["C", 0.6667, 0.1667, 0.2424], ["C", 0.8333, 0.5, 0.2424], ["C", 0.0, 0.8333, 0.2424], ["C", 0.0, 0.3333, 0.2424], ["H", 0.1667, 0.6667, 0.2667], ["H", 0.3333, 0.0, 0.2667], ["H", 0.1667, 0.1667, 0.2667], ["H", 0.3333, 0.5, 0.2667], ["H", 0.5, 0.8333, 0.2667], ["H", 0.5, 0.3333, 0.2667], ["H", 0.6667, 0.6667, 0.2667], ["H", 0.8333, 0.0, 0.2667], ["H", 0.6667, 0.1667, 0.2667], ["H", 0.8333, 0.5, 0.2667], ["H", 0.0, 0.8333, 0.2667], ["H", 0.0, 0.3333, 0.2667], ["O", 0.83, 0.3553, 0.9133], ["O", 0.3407, 0.2391, 0.7555], ["O", 0.2466, 0.0601, 0.7072], ["Sc", 0.7794, 0.6475, 0.7483], ["Al", 0.1003, 0.2193, 0.8827], ["Sc", 0.0084, 0.3457, 0.9369], ["O", 0.7993, 0.5154, 0.7194], ["O", 0.2595, 0.7382, 0.782], ["Al", 0.9705, 0.8325, 0.7997], ["O", 0.006, 0.4935, 0.659], ["O", 0.4948, 0.6939, 0.7588], ["O", 0.4532, 0.8999, 0.8618], ["Al", 0.5759, 0.7924, 0.7238], ["Al", 0.3646, 0.9511, 0.8943], ["O", 0.5489, 0.2791, 0.8125], ["O", 0.3387, 0.6711, 0.9638], ["O", 0.536, 0.1049, 0.8993], ["Sc", 0.7633, 0.949, 0.8083], ["O", 0.3373, 0.8032, 0.9165], ["O", 0.335, 0.1672, 0.9623], ["O", 0.129, 0.5282, 0.9136], ["O", 0.9751, 0.1682, 0.9122], ["O", 0.2471, 0.3575, 0.7098], ["O", 0.175, 0.6504, 0.857], ["Al", 0.9089, 0.9571, 0.7387], ["O", 0.1853, 0.7921, 0.7099], ["O", 0.8645, 0.8759, 0.9063], ["Al", 0.4031, 0.2582, 0.8346], ["Al", 0.4428, 0.4796, 0.8845], ["Al", 0.2525, 0.099, 0.783], ["O", 0.6487, 0.3363, 0.6596], ["O", 0.9932, 0.9803, 0.6605], ["O", 0.4941, 0.5031, 0.6563], ["Sc", 0.004, 0.8275, 0.9296], ["O", 0.1763, 0.3371, 0.9623], ["O", 0.837, 0.1615, 0.962], ["Al", 0.1089, 0.8917, 0.6913], ["Sc", 0.0219, 0.3461, 0.6818], ["Al", 0.3605, 0.7028, 0.8618], ["O", 0.5599, 0.9122, 0.8008], ["O", 0.667, 0.3308, 0.9625], ["O", 0.7595, 0.9285, 0.716], ["Sc", 0.988, 0.5267, 0.8837], ["Sc", 0.7426, 0.4944, 0.9293], ["Al", 0.8452, 0.0004, 0.934], ["O", 0.6817, 0.9876, 0.9135], ["O", 0.2441, 0.2021, 0.8129], ["O", 0.1034, 0.8433, 0.8278], ["O", 0.2733, 0.3302, 0.8985], ["O", 0.064, 0.4388, 0.8016], ["O", 0.7593, 0.9801, 0.8559], ["O", 0.9411, 0.8458, 0.7117], ["O", 0.8548, 0.8367, 0.8299], ["Sc", 0.4841, 0.1754, 0.6867], ["Sc", 0.9029, 0.2848, 0.8287], ["O", 0.3562, 0.0881, 0.8507], ["O", 0.9229, 0.6438, 0.9053], ["Sc", 0.2438, 0.4122, 0.8186], ["O", 0.676, 0.8403, 0.6588], ["O", 0.2593, 0.4214, 0.7731], ["O", 0.6169, 0.2145, 0.7238], ["O", 0.6196, 0.6447, 0.7159], ["Sc", 0.7487, 0.4619, 0.806], ["Sc", 0.6585, 0.162, 0.9361], ["O", 0.8622, 0.1864, 0.6596], ["Al", 0.4211, 0.7345, 0.7904], ["Sc", 0.4314, 0.4769, 0.745], ["Sc", 0.2869, 0.8701, 0.7484], ["Al", 0.8231, 0.8581, 0.6801], ["O", 0.34, 0.2002, 0.6564], ["O", 0.9071, 0.6497, 0.7873], ["O", 0.1858, 0.922, 0.8952], ["O", 0.4745, 0.3531, 0.7037], ["Sc", 0.5096, 0.7932, 0.932], ["Sc", 0.0403, 0.3096, 0.7639], ["Sc", 0.5017, 0.0517, 0.8221], ["O", 0.0293, 0.5165, 0.9646], ["O", 0.3769, 0.6348, 0.8249], ["O", 0.5561, 0.4501, 0.9085], ["Al", 0.1679, 0.9694, 0.8577], ["O", 0.8172, 0.6872, 0.6596], ["O", 0.5163, 0.9935, 0.9624], ["O", 0.9811, 0.9848, 0.9601], ["O", 0.1836, 0.3425, 0.6557], ["O", 0.1545, 0.8053, 0.9606], ["O", 0.3274, 0.6825, 0.6591], ["O", 0.6879, 0.1612, 0.8438], ["O", 0.0467, 0.1347, 0.7414], ["Al", 0.3303, 0.8169, 0.6823], ["O", 0.0637, 0.0537, 0.8646], ["O", 0.839, 0.6642, 0.9608], ["O", 0.425, 0.4221, 0.8467], ["O", 0.3969, 0.0522, 0.7795], ["O", 0.4988, 0.5047, 0.964], ["Al", 0.8741, 0.9166, 0.8671], ["O", 0.6841, 0.8498, 0.9613], ["Sc", 0.0932, 0.6407, 0.8155], ["Al", 0.2174, 0.1906, 0.7251], ["Al", 0.7971, 0.3574, 0.7325], ["O", 0.6072, 0.4839, 0.7691], ["O", 0.8902, 0.4774, 0.8386], ["Al", 0.645, 0.0354, 0.8755], ["Sc", 0.5417, 0.2578, 0.7625], ["O", 0.4426, 0.8432, 0.7161], ["O", 0.8359, 0.8537, 0.7722], ["O", 0.953, 0.3478, 0.7261], ["O", 0.1723, 0.8462, 0.6577], ["O", 0.766, 0.344, 0.7731], ["O", 0.4507, 0.6496, 0.889], ["Al", 0.1936, 0.6697, 0.942], ["Al", 0.3427, 0.358, 0.6754], ["O", 0.4639, 0.9937, 0.6613], ["Sc", 0.3583, 0.3353, 0.9405], ["Sc", 0.6644, 0.5135, 0.6853], ["O", 0.899, 0.1505, 0.7951], ["O", 0.112, 0.9345, 0.771], ["O", 0.0757, 0.3187, 0.8535]]}, "structure_after_r2scan": {"lattice_angstrom": [[9.228, 5.328, 0.0], [-9.228, 5.328, 0.0], [0.0, 0.0, 44.142]], "sites_fractional": [["Si", 0.0007, 0.5009, 0.6223], ["Si", 0.1643, 0.8347, 0.621], ["Si", 0.9981, 0.9997, 0.6224], ["Si", 0.1668, 0.3354, 0.6186], ["Si", 0.3315, 0.6685, 0.6218], ["Si", 0.3321, 0.1724, 0.6192], ["Si", 0.4998, 0.5042, 0.6189], ["Si", 0.6673, 0.836, 0.6225], ["Si", 0.4943, 0.999, 0.6226], ["Si", 0.6633, 0.3338, 0.6217], ["Si", 0.8307, 0.671, 0.622], ["Si", 0.8364, 0.1691, 0.6226], ["C", 0.1654, 0.6685, 0.6072], ["C", 0.3318, 0.0028, 0.6071], ["C", 0.1631, 0.1658, 0.6064], ["C", 0.333, 0.5037, 0.6061], ["C", 0.4996, 0.8356, 0.6081], ["C", 0.5007, 0.3365, 0.6056], ["C", 0.6662, 0.67, 0.6065], ["C", 0.8334, 0.0019, 0.6075], ["C", 0.6649, 0.1663, 0.6091], ["C", 0.8321, 0.5021, 0.6088], ["C", 0.9983, 0.8342, 0.6073], ["C", 0.9995, 0.3353, 0.6063], ["Si", 0.1662, 0.6666, 0.5643], ["Si", 0.3332, 0.0003, 0.564], ["Si", 0.1651, 0.1656, 0.5636], ["Si", 0.3333, 0.5012, 0.5635], ["Si", 0.5003, 0.834, 0.5646], ["Si", 0.5006, 0.3339, 0.5634], ["Si", 0.6669, 0.6675, 0.5639], ["Si", 0.8335, 0.0004, 0.5645], ["Si", 0.6661, 0.166, 0.5648], ["Si", 0.8331, 0.5005, 0.5647], ["Si", 0.9994, 0.8332, 0.5642], ["Si", 0.9997, 0.3335, 0.5639], ["C", 0.1667, 0.5, 0.5496], ["C", 0.3333, 0.8333, 0.5496], ["C", 0.1667, 1.0, 0.5496], ["C", 0.3333, 0.3333, 0.5496], ["C", 0.5, 0.6667, 0.5496], ["C", 0.5, 0.1667, 0.5496], ["C", 0.6667, 0.5, 0.5496], ["C", 0.8333, 0.8333, 0.5496], ["C", 0.6667, 1.0, 0.5496], ["C", 0.8333, 0.3333, 0.5496], ["C", 0.0, 0.6667, 0.5496], ["C", 0.0, 0.1667, 0.5496], ["Si", 0.1667, 0.5, 0.5067], ["Si", 0.3333, 0.8333, 0.5067], ["Si", 0.1667, 1.0, 0.5067], ["Si", 0.3333, 0.3333, 0.5067], ["Si", 0.5, 0.6667, 0.5067], ["Si", 0.5, 0.1667, 0.5067], ["Si", 0.6667, 0.5, 0.5067], ["Si", 0.8333, 0.8333, 0.5067], ["Si", 0.6667, 1.0, 0.5067], ["Si", 0.8333, 0.3333, 0.5067], ["Si", 0.0, 0.6667, 0.5067], ["Si", 0.0, 0.1667, 0.5067], ["C", 0.1667, 0.6667, 0.4924], ["C", 0.3333, 0.0, 0.4924], ["C", 0.1667, 0.1667, 0.4924], ["C", 0.3333, 0.5, 0.4924], ["C", 0.5, 0.8333, 0.4924], ["C", 0.5, 0.3333, 0.4924], ["C", 0.6667, 0.6667, 0.4924], ["C", 0.8333, 0.0, 0.4924], ["C", 0.6667, 0.1667, 0.4924], ["C", 0.8333, 0.5, 0.4924], ["C", 0.0, 0.8333, 0.4924], ["C", 0.0, 0.3333, 0.4924], ["Si", 0.1667, 0.6667, 0.4497], ["Si", 0.3333, 0.0, 0.4497], ["Si", 0.1667, 0.1667, 0.4497], ["Si", 0.3333, 0.5, 0.4497], ["Si", 0.5, 0.8333, 0.4497], ["Si", 0.5, 0.3333, 0.4497], ["Si", 0.6667, 0.6667, 0.4497], ["Si", 0.8333, 0.0, 0.4497], ["Si", 0.6667, 0.1667, 0.4497], ["Si", 0.8333, 0.5, 0.4497], ["Si", 0.0, 0.8333, 0.4497], ["Si", 0.0, 0.3333, 0.4497], ["C", 1.0, 0.5, 0.4356], ["C", 0.1667, 0.8333, 0.4356], ["C", 0.0, 0.0, 0.4356], ["C", 0.1667, 0.3333, 0.4356], ["C", 0.3333, 0.6667, 0.4356], ["C", 0.3333, 0.1667, 0.4356], ["C", 0.5, 0.5, 0.4356], ["C", 0.6667, 0.8333, 0.4356], ["C", 0.5, 1.0, 0.4356], ["C", 0.6667, 0.3333, 0.4356], ["C", 0.8333, 0.6667, 0.4356], ["C", 0.8333, 0.1667, 0.4356], ["Si", 1.0, 0.5, 0.3927], ["Si", 0.1667, 0.8333, 0.3927], ["Si", 0.0, 0.0, 0.3927], ["Si", 0.1667, 0.3333, 0.3927], ["Si", 0.3333, 0.6667, 0.3927], ["Si", 0.3333, 0.1667, 0.3927], ["Si", 0.5, 0.5, 0.3927], ["Si", 0.6667, 0.8333, 0.3927], ["Si", 0.5, 1.0, 0.3927], ["Si", 0.6667, 0.3333, 0.3927], ["Si", 0.8333, 0.6667, 0.3927], ["Si", 0.8333, 0.1667, 0.3927], ["C", 0.1667, 0.6667, 0.3784], ["C", 0.3333, 0.0, 0.3784], ["C", 0.1667, 0.1667, 0.3784], ["C", 0.3333, 0.5, 0.3784], ["C", 0.5, 0.8333, 0.3784], ["C", 0.5, 0.3333, 0.3784], ["C", 0.6667, 0.6667, 0.3784], ["C", 0.8333, 0.0, 0.3784], ["C", 0.6667, 0.1667, 0.3784], ["C", 0.8333, 0.5, 0.3784], ["C", 0.0, 0.8333, 0.3784], ["C", 0.0, 0.3333, 0.3784], ["H", 0.1667, 0.6667, 0.3541], ["H", 0.3333, 0.0, 0.3541], ["H", 0.1667, 0.1667, 0.3541], ["H", 0.3333, 0.5, 0.3541], ["H", 0.5, 0.8333, 0.3541], ["H", 0.5, 0.3333, 0.3541], ["H", 0.6667, 0.6667, 0.3541], ["H", 0.8333, 0.0, 0.3541], ["H", 0.6667, 0.1667, 0.3541], ["H", 0.8333, 0.5, 0.3541], ["H", 0.0, 0.8333, 0.3541], ["H", 0.0, 0.3333, 0.3541], ["Si", 0.0034, 0.5005, 0.0011], ["Si", 0.1647, 0.827, 0.9984], ["Si", 0.9977, 0.9963, 0.9979], ["Si", 0.1684, 0.3316, 0.9997], ["Si", 0.3346, 0.6637, 0.0014], ["Si", 0.3336, 0.1632, 0.9991], ["Si", 0.5009, 0.4994, 0.0005], ["Si", 0.6703, 0.8332, 0.9991], ["Si", 0.5006, 0.9943, 0.999], ["Si", 0.6653, 0.3306, 0.0001], ["Si", 0.8331, 0.6637, 0.9985], ["Si", 0.8324, 0.1628, 0.0], ["C", 0.1688, 0.6664, 0.0149], ["C", 0.3327, 0.9952, 0.0124], ["C", 0.1654, 0.1627, 0.013], ["C", 0.3332, 0.4974, 0.0147], ["C", 0.5024, 0.8304, 0.0141], ["C", 0.4998, 0.331, 0.0142], ["C", 0.669, 0.6665, 0.0135], ["C", 0.8347, 0.9987, 0.0138], ["C", 0.6661, 0.1638, 0.0136], ["C", 0.8336, 0.4982, 0.0135], ["C", 0.0003, 0.8313, 0.0126], ["C", 0.9998, 0.3305, 0.0136], ["Si", 0.1671, 0.6672, 0.0573], ["Si", 0.3329, 0.9988, 0.0562], ["Si", 0.166, 0.1656, 0.0563], ["Si", 0.3331, 0.4993, 0.0572], ["Si", 0.5007, 0.8329, 0.0569], ["Si", 0.4998, 0.3328, 0.0569], ["Si", 0.6673, 0.6669, 0.0566], ["Si", 0.8337, 0.9997, 0.0568], ["Si", 0.6664, 0.166, 0.0567], ["Si", 0.8331, 0.4998, 0.0567], ["Si", 0.0002, 0.8332, 0.0562], ["Si", 0.9998, 0.3325, 0.0568], ["C", 0.1667, 0.5, 0.0712], ["C", 0.3333, 0.8333, 0.0712], ["C", 0.1667, 1.0, 0.0712], ["C", 0.3333, 0.3333, 0.0712], ["C", 0.5, 0.6667, 0.0712], ["C", 0.5, 0.1667, 0.0712], ["C", 0.6667, 0.5, 0.0712], ["C", 0.8333, 0.8333, 0.0712], ["C", 0.6667, 1.0, 0.0712], ["C", 0.8333, 0.3333, 0.0712], ["C", 0.0, 0.6667, 0.0712], ["C", 0.0, 0.1667, 0.0712], ["Si", 0.1667, 0.5, 0.1141], ["Si", 0.3333, 0.8333, 0.1141], ["Si", 0.1667, 1.0, 0.1141], ["Si", 0.3333, 0.3333, 0.1141], ["Si", 0.5, 0.6667, 0.1141], ["Si", 0.5, 0.1667, 0.1141], ["Si", 0.6667, 0.5, 0.1141], ["Si", 0.8333, 0.8333, 0.1141], ["Si", 0.6667, 1.0, 0.1141], ["Si", 0.8333, 0.3333, 0.1141], ["Si", 0.0, 0.6667, 0.1141], ["Si", 0.0, 0.1667, 0.1141], ["C", 0.1667, 0.6667, 0.1284], ["C", 0.3333, 0.0, 0.1284], ["C", 0.1667, 0.1667, 0.1284], ["C", 0.3333, 0.5, 0.1284], ["C", 0.5, 0.8333, 0.1284], ["C", 0.5, 0.3333, 0.1284], ["C", 0.6667, 0.6667, 0.1284], ["C", 0.8333, 0.0, 0.1284], ["C", 0.6667, 0.1667, 0.1284], ["C", 0.8333, 0.5, 0.1284], ["C", 0.0, 0.8333, 0.1284], ["C", 0.0, 0.3333, 0.1284], ["Si", 0.1667, 0.6667, 0.1711], ["Si", 0.3333, 0.0, 0.1711], ["Si", 0.1667, 0.1667, 0.1711], ["Si", 0.3333, 0.5, 0.1711], ["Si", 0.5, 0.8333, 0.1711], ["Si", 0.5, 0.3333, 0.1711], ["Si", 0.6667, 0.6667, 0.1711], ["Si", 0.8333, 0.0, 0.1711], ["Si", 0.6667, 0.1667, 0.1711], ["Si", 0.8333, 0.5, 0.1711], ["Si", 0.0, 0.8333, 0.1711], ["Si", 0.0, 0.3333, 0.1711], ["C", 1.0, 0.5, 0.1853], ["C", 0.1667, 0.8333, 0.1853], ["C", 0.0, 0.0, 0.1853], ["C", 0.1667, 0.3333, 0.1853], ["C", 0.3333, 0.6667, 0.1853], ["C", 0.3333, 0.1667, 0.1853], ["C", 0.5, 0.5, 0.1853], ["C", 0.6667, 0.8333, 0.1853], ["C", 0.5, 1.0, 0.1853], ["C", 0.6667, 0.3333, 0.1853], ["C", 0.8333, 0.6667, 0.1853], ["C", 0.8333, 0.1667, 0.1853], ["Si", 1.0, 0.5, 0.2282], ["Si", 0.1667, 0.8333, 0.2282], ["Si", 0.0, 0.0, 0.2282], ["Si", 0.1667, 0.3333, 0.2282], ["Si", 0.3333, 0.6667, 0.2282], ["Si", 0.3333, 0.1667, 0.2282], ["Si", 0.5, 0.5, 0.2282], ["Si", 0.6667, 0.8333, 0.2282], ["Si", 0.5, 1.0, 0.2282], ["Si", 0.6667, 0.3333, 0.2282], ["Si", 0.8333, 0.6667, 0.2282], ["Si", 0.8333, 0.1667, 0.2282], ["C", 0.1667, 0.6667, 0.2424], ["C", 0.3333, 0.0, 0.2424], ["C", 0.1667, 0.1667, 0.2424], ["C", 0.3333, 0.5, 0.2424], ["C", 0.5, 0.8333, 0.2424], ["C", 0.5, 0.3333, 0.2424], ["C", 0.6667, 0.6667, 0.2424], ["C", 0.8333, 0.0, 0.2424], ["C", 0.6667, 0.1667, 0.2424], ["C", 0.8333, 0.5, 0.2424], ["C", 0.0, 0.8333, 0.2424], ["C", 0.0, 0.3333, 0.2424], ["H", 0.1667, 0.6667, 0.2667], ["H", 0.3333, 0.0, 0.2667], ["H", 0.1667, 0.1667, 0.2667], ["H", 0.3333, 0.5, 0.2667], ["H", 0.5, 0.8333, 0.2667], ["H", 0.5, 0.3333, 0.2667], ["H", 0.6667, 0.6667, 0.2667], ["H", 0.8333, 0.0, 0.2667], ["H", 0.6667, 0.1667, 0.2667], ["H", 0.8333, 0.5, 0.2667], ["H", 0.0, 0.8333, 0.2667], ["H", 0.0, 0.3333, 0.2667], ["O", 0.8234, 0.3471, 0.9128], ["O", 0.3268, 0.2242, 0.7554], ["O", 0.2459, 0.0558, 0.7063], ["Sc", 0.7669, 0.6249, 0.749], ["Al", 0.0921, 0.2068, 0.8827], ["Sc", 0.0039, 0.3405, 0.9368], ["O", 0.7876, 0.4946, 0.7199], ["O", 0.2519, 0.7194, 0.7816], ["Al", 0.9473, 0.813, 0.8011], ["O", 0.0054, 0.4896, 0.6591], ["O", 0.4847, 0.6813, 0.7584], ["O", 0.4435, 0.8863, 0.8615], ["Al", 0.5891, 0.7811, 0.7247], ["Al", 0.3544, 0.9424, 0.8933], ["O", 0.5315, 0.2555, 0.8116], ["O", 0.3336, 0.6679, 0.9639], ["O", 0.5269, 0.0948, 0.8988], ["Sc", 0.7476, 0.9311, 0.808], ["O", 0.3298, 0.796, 0.916], ["O", 0.3339, 0.1677, 0.9622], ["O", 0.1214, 0.5232, 0.9131], ["O", 0.9693, 0.1607, 0.9124], ["O", 0.2482, 0.354, 0.7099], ["O", 0.1638, 0.6391, 0.856], ["Al", 0.9237, 0.9389, 0.7423], ["O", 0.2125, 0.7969, 0.7108], ["O", 0.8537, 0.8676, 0.907], ["Al", 0.3903, 0.2393, 0.8346], ["Al", 0.4349, 0.4676, 0.8837], ["Al", 0.2322, 0.0804, 0.7821], ["O", 0.6454, 0.3303, 0.6594], ["O", 0.9924, 0.9833, 0.66], ["O", 0.494, 0.4992, 0.6565], ["Sc", 0.9952, 0.82, 0.9301], ["O", 0.1731, 0.3352, 0.9622], ["O", 0.8322, 0.1572, 0.9617], ["Al", 0.1182, 0.8796, 0.6932], ["Sc", 0.0162, 0.339, 0.6816], ["Al", 0.3478, 0.6884, 0.8625], ["O", 0.5431, 0.8939, 0.7997], ["O", 0.6646, 0.3263, 0.9625], ["O", 0.7724, 0.9126, 0.7172], ["Sc", 0.9759, 0.517, 0.8835], ["Sc", 0.7338, 0.4901, 0.9299], ["Al", 0.8394, 0.9951, 0.9346], ["O", 0.6764, 0.9834, 0.9133], ["O", 0.2332, 0.1858, 0.8128], ["O", 0.0907, 0.8308, 0.8266], ["O", 0.2657, 0.3183, 0.8978], ["O", 0.0505, 0.4194, 0.8015], ["O", 0.7538, 0.9774, 0.8557], ["O", 0.9502, 0.8325, 0.7121], ["O", 0.8374, 0.82, 0.8314], ["Sc", 0.4781, 0.1697, 0.686], ["Sc", 0.8914, 0.2657, 0.8287], ["O", 0.3427, 0.0691, 0.8509], ["O", 0.9116, 0.6354, 0.9052], ["Sc", 0.2328, 0.3942, 0.8187], ["O", 0.6808, 0.8369, 0.6592], ["O", 0.2517, 0.4116, 0.7735], ["O", 0.6013, 0.1928, 0.7247], ["O", 0.6158, 0.6277, 0.7174], ["Sc", 0.7326, 0.4402, 0.8068], ["Sc", 0.6527, 0.1579, 0.9355], ["O", 0.8584, 0.1826, 0.6593], ["Al", 0.4089, 0.7092, 0.7914], ["Sc", 0.4219, 0.4633, 0.7448], ["Sc", 0.332, 0.8565, 0.7472], ["Al", 0.8319, 0.8605, 0.6806], ["O", 0.3384, 0.1982, 0.6562], ["O", 0.8928, 0.6319, 0.7885], ["O", 0.1729, 0.907, 0.8947], ["O", 0.4723, 0.3456, 0.7038], ["Sc", 0.5044, 0.7956, 0.9335], ["Sc", 0.0295, 0.2924, 0.7633], ["Sc", 0.4862, 0.0323, 0.8217], ["O", 0.026, 0.5121, 0.9643], ["O", 0.3664, 0.6163, 0.826], ["O", 0.5484, 0.4405, 0.9082], ["Al", 0.1529, 0.9529, 0.8572], ["O", 0.8181, 0.6819, 0.6598], ["O", 0.5126, 0.9875, 0.9621], ["O", 0.9769, 0.9806, 0.9602], ["O", 0.1815, 0.3396, 0.6559], ["O", 0.1494, 0.8006, 0.9605], ["O", 0.3312, 0.6762, 0.6588], ["O", 0.6724, 0.148, 0.8428], ["O", 0.0397, 0.127, 0.7391], ["Al", 0.3469, 0.8156, 0.6814], ["O", 0.0518, 0.0398, 0.8647], ["O", 0.8347, 0.6599, 0.961], ["O", 0.4195, 0.4061, 0.8463], ["O", 0.3719, 0.0277, 0.7784], ["O", 0.4975, 0.4997, 0.9638], ["Al", 0.8616, 0.9069, 0.8678], ["O", 0.6805, 0.8472, 0.9615], ["Sc", 0.0797, 0.6231, 0.8144], ["Al", 0.2111, 0.1819, 0.7238], ["Al", 0.7831, 0.3359, 0.733], ["O", 0.5933, 0.4643, 0.7697], ["O", 0.8789, 0.4593, 0.8385], ["Al", 0.634, 0.0262, 0.8753], ["Sc", 0.5253, 0.2405, 0.7625], ["O", 0.4635, 0.8369, 0.7143], ["O", 0.8055, 0.8241, 0.7728], ["O", 0.9425, 0.3334, 0.7264], ["O", 0.1713, 0.8383, 0.6583], ["O", 0.7516, 0.3256, 0.7735], ["O", 0.4398, 0.6352, 0.8887], ["Al", 0.1871, 0.6638, 0.942], ["Al", 0.3413, 0.3548, 0.6751], ["O", 0.4667, 0.9901, 0.6609], ["Sc", 0.3525, 0.3331, 0.9404], ["Sc", 0.6646, 0.5074, 0.6846], ["O", 0.8862, 0.1316, 0.7946], ["O", 0.0667, 0.9356, 0.7717], ["O", 0.0671, 0.3036, 0.8531]]}, "definitions": "The barrier for holes is the channel's valence edge less the insulator's, and that for electrons is the insulator's conduction edge less the channel's. By our own rule, the glass's valence edge passes over one filled level for every 20 anions, which in oxides usually puts it 0.2 to 0.7 eV under the highest, and with nitrogen can put it further. Its conduction edge passes over up to as many empty levels that are spread over fewer than ten atoms.", "notes_on_the_results": {"known_limit": "Against 12 measured cases on GaN and SiC, ten of this method's conduction edges were within about 0.8 eV, as often high as low. MgO's was about 3 eV too low, and that of an oxide of Al and Ti 1.5 eV too high. So a change in the barrier for electrons between insulators was no better than predicting none. "}, "run_times": ["r²SCAN and HSE06 on the channel's crystal (8 atoms): 8 s on 16 vCPUs (Intel Xeon).", "melt, quench and vibrations of the glass with PET-MAD, 6 runs (115 atoms): 2,733 to 3,621 s each on 4 vCPUs (AMD EPYC).", "r²SCAN relaxation of the glass in the DFT code, 6 runs (115 atoms): 91 to 997 s each on 16 vCPUs (AMD EPYC, Intel Xeon).", "levels of the glass in the DFT code, once with HSE06 and twice with dielectric-dependent PBE0, 6 runs (115 atoms): 231 to 349 s each on 16 vCPUs (AMD EPYC, Intel Xeon).", "melt and quench of the insulator on the channel with PET-MAD, 10 runs (285 atoms): 828 to 1,966 s each on 16 vCPUs (AMD EPYC, Intel Xeon).", "r²SCAN relaxation of the stack in the DFT code, 10 runs (381 atoms): 165 to 398 s each on 16 vCPUs (AMD EPYC)."]}